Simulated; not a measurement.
{"formula": "GaAsO3", "space_group": "Cm", "property": "Pockels effect", "method": {"name": "r²SCAN perturbation theory for χ⁽²⁾, the Raman tensors, the Born charges and the vibrations at Γ, in a clamped cell at 0 K and at low optical frequency", "program": "The DFT code, with our own scripts for combining those by Veithen, Gonze and Ghosez's formula", "known_error": "In our tests on ten bulk crystals with gaps over 1.5 eV in r²SCAN, a main entry was typically 16% from the measured one and 0.6 to 1.3 times it, but three or four times off against films of AlN and GaN, and other entries were rougher."}, "notes": ["r is in Voigt's notation, with x along a, y along b and z normal to both. Symmetry gives the entries that aren't listed, and all change sign in the inverted crystal.", "Each largest value is over all polarisations of the light and directions of the field. The field's sense, which isn't given, is the one that makes r positive, and its parts' signs follow that.", "A field E changes the refractive index n by −n³rE/2.", "The electrons' and the ions' parts are given for the six largest entries only.", "The remaining notes are on the crystal's structure and ground state.", "The gap in r²SCAN is typically 20 to 30% too narrow, by our tests."], "caution": "The crystal's structure or ground state is in some doubt; see the notes after the results.", "structure": {"cell": {"a": 5.861, "b": 5.495, "c": 3.886, "beta": 94.33}, "sites": [["Ga", "2a", 0, 0, 0], ["As", "2a", 0.3795, 0, 0.6306], ["O", "2a", 0.0774, 0, 0.4819], ["O", "4b", 0.3059, 0.2284, 0.9389]], "relaxed_in": "r²SCAN", "starting_structure": "a calculated one from the Alexandria database"}, "values": {"largest_r_pm_per_V": 3.58, "largest_n3r_pm_per_V": 26.5, "largest_n3r_over_the_permittivity_along_the_field_pm_per_V": 3.02, "of_the_largest_r": {"light_polarised": "at θ = 16° from z and φ = 180° from x", "field": "at θ = 15° from z and φ = 180° from x", "electrons_part_pm_per_V": 1.4, "ions_part_pm_per_V": 2.18, "clamped_permittivity_along_the_field": 8.79, "vibrations_that_give_most": [{"frequency_cm-1": 486, "part_pm_per_V": 1.82, "kinetic_energy": "70% on O and 29% on As"}, {"frequency_cm-1": 308, "part_pm_per_V": 0.86, "kinetic_energy": "83% on O"}, {"frequency_cm-1": 216, "part_pm_per_V": -0.43, "kinetic_energy": "51% on Ga and 41% on As"}]}, "r_pm_per_V": {"r33": 3.32, "r11": -3.21, "r21": -1.78, "r62": -1.75, "r53": -0.73, "r23": 0.69, "r42": 0.66, "r31": -0.66, "r51": 0.15, "r13": 0.08}, "electrons_parts_pm_per_V": {"r33": 1.31, "r11": -1.02, "r21": -0.61, "r62": -0.64, "r53": -0.24, "r23": 0.0}, "ions_parts_pm_per_V": {"r33": 2.01, "r11": -2.19, "r21": -1.17, "r62": -1.11, "r53": -0.49, "r23": 0.69}, "refractive_indices_for_light_polarised": {"at θ = 60° from z and φ = 180° from x": 1.917, "along b": 1.974, "at θ = 30° from z and φ = 0° from x": 1.978}}, "ground_state": {"method": "r²SCAN", "program": "dft", "energy_above_hull_meV_per_atom": 86, "magnetic_order": "none"}, "notes_on_the_results": {"notes": ["The electrons' response keeps r²SCAN's own gap, which is about 3.4 eV on its k-mesh, though a mesh can miss the band edges. The cell is clamped, as above its acoustic resonances, so the part that a piezoelectric strain adds is left out.", "The product n³r is largest for about the same light and field as r.", "The ratio of n³r to the clamped permittivity along the field is largest for about the same light and field as r.", "The remaining notes are on the crystal's structure and ground state.", "In a separate calculation of its elastic constants at 0 K, a strain lowered the structure's energy, so it came out mechanically unstable. These values are for it undistorted.", "The crystal's relaxation moved far from the starting structure."]}, "run_times": {"this_property": ["r²SCAN DFPT Raman tensors and χ⁽²⁾ with their ground state (5 atoms, 4×4×4 k-mesh, 6×6×6 k-mesh for the density and further k-points of its own for the field's response): 22 s on 16 vCPUs (Intel Xeon).", "r²SCAN DFPT Γ-point phonons, permittivity and Born charges with their ground state (5 atoms, 144 k-points, further k-points of its own for the field's response): 28 s on 16 vCPUs (Intel Xeon).", "Together these used 13 vCPU-minutes."]}}